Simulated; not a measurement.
{"formula": "Ge13Sb13Te32", "space_group": "P1", "property": "Mössbauer parameters", "of": {"nucleus": "121Sb"}, "method": {"name": "r²SCAN+rVV10", "program": "dft", "known_error": "In our tests its isomer shifts missed 16 measured ones by 0.5 mm/s on average, and its quadrupole couplings missed 83 measured ones of various elements, three of them Sb's, by 10% in the median."}, "notes": ["The parameters are for atoms at rest. Velocities are for the γ ray of 37.13 keV. The coupling is eQVzz, for the ground level's tabulated quadrupole moment Q of −543 mb (Stone, IAEA, INDC(NDS)-0833, 2021). A site's number counts its element's sites in the structure's order.", "The isomer shift is against InSb, from the density at the nucleus by a straight line that is fitted to the measured shifts of 16 sites. In our tests that line put InSb itself at +0.47 mm/s, and not at zero. How well it ranks similar crystals hasn't been tested.", "Spin–orbit coupling is left out, which can move the gradients at and beside Sb and Te. In our tests it moved some heavy elements' by next to nothing, and Bi's in Bi₂Se₃ by over half.", "Where the asymmetry is near 1, the signs and Vzz's axis say little."], "caution": "Some of these results are doubtful; see the notes after them.", "structure": {"cell": {"a": 12.142, "b": 12.187, "c": 12.191, "alpha": 88.26, "beta": 89.83, "gamma": 89.71}, "sites": [["Ge", "1a", 0, 0, 0], ["Ge", "1a", -0.0006, 0.0104, 0.4867], ["Ge", "1a", 0.2405, 0.7397, 0.9932], ["Ge", "1a", 0.2627, 0.0073, 0.7356], ["Ge", "1a", 0.258, 0.4947, 0.7326], ["Ge", "1a", 0.2688, 0.5014, 0.2385], ["Ge", "1a", 0.4902, 0.5019, 0.4904], ["Ge", "1a", 0.4968, 0.722, 0.2219], ["Ge", "1a", 0.4978, 0.5011, 0.0015], ["Ge", "1a", 0.7593, 0.9951, 0.7311], ["Ge", "1a", 0.7632, 0.2457, 0.4839], ["Ge", "1a", 0.7735, 0.4943, 0.2368], ["Ge", "1a", 0.9938, 0.5024, 0.4897], ["Sb", "1a", 0.0084, 0.2434, 0.7067], ["Sb", "1a", 0.2511, 0.0118, 0.241], ["Sb", "1a", 0.2421, 0.7248, 0.4871], ["Sb", "1a", 0.2457, 0.2464, 0.9934], ["Sb", "1a", 0.4933, 0.0161, 0.4907], ["Sb", "1a", 0.4969, 0.0018, 0.9916], ["Sb", "1a", 0.5028, 0.2521, 0.7068], ["Sb", "1a", 0.7333, 0.7366, 0.994], ["Sb", "1a", 0.7423, 0.7376, 0.4954], ["Sb", "1a", 0.748, 0.2492, 0.9961], ["Sb", "1a", 0.7636, 0.0058, 0.2359], ["Sb", "1a", 0.9925, 0.4975, -0.0001], ["Sb", "1a", 0.9961, 0.7365, 0.72], ["Te", "1a", 0.0001, 0.9675, 0.2214], ["Te", "1a", -0.003, 0.9872, 0.7166], ["Te", "1a", 0.0019, 0.4853, 0.7152], ["Te", "1a", 0.0043, 0.7377, 0.9692], ["Te", "1a", 0.2436, 0.9794, 0.9701], ["Te", "1a", 0.2408, 0.9876, 0.4786], ["Te", "1a", 0.2536, 0.2311, 0.7156], ["Te", "1a", 0.2435, 0.2431, 0.2272], ["Te", "1a", 0.2566, 0.4822, 0.4693], ["Te", "1a", 0.2562, 0.7241, 0.7215], ["Te", "1a", 0.2519, 0.7281, 0.2151], ["Te", "1a", 0.2579, 0.49, 0.9692], ["Te", "1a", 0.4985, 0.4885, 0.7144], ["Te", "1a", 0.4979, 0.4844, 0.222], ["Te", "1a", 0.4951, 0.7289, 0.967], ["Te", "1a", 0.4983, 0.729, 0.4641], ["Te", "1a", 0.4978, 0.9763, 0.225], ["Te", "1a", 0.4956, 0.9768, 0.7224], ["Te", "1a", 0.5012, 0.2405, 0.9708], ["Te", "1a", 0.5034, 0.2462, 0.4654], ["Te", "1a", 0.7367, 0.2388, 0.2284], ["Te", "1a", 0.7464, 0.488, 0.9642], ["Te", "1a", 0.7467, 0.7252, 0.2244], ["Te", "1a", 0.7546, 0.2298, 0.7135], ["Te", "1a", 0.7497, 0.7324, 0.7241], ["Te", "1a", 0.7596, 0.4821, 0.4671], ["Te", "1a", 0.7545, 0.988, 0.968], ["Te", "1a", 0.7529, 0.9919, 0.4762], ["Te", "1a", 0.9972, 0.234, 0.4653], ["Te", "1a", 0.9999, 0.4769, 0.227], ["Te", "1a", 0.9966, 0.7299, 0.4651], ["Te", "1a", 0.9999, 0.2291, 0.9689]], "relaxed_in": "r²SCAN+rVV10", "starting_structure": "a calculated one from the Materials Project"}, "values": {"sites": {"Sb1": {"isomer_shift_mm_per_s": -5.34, "quadrupole_coupling_mm_per_s": -2.66, "Vzz_1e21_V_per_m2": 6.06, "asymmetry": 0.5, "Vzz_axis": "towards a neighbouring Te"}, "Sb2": {"isomer_shift_mm_per_s": -4.84, "quadrupole_coupling_mm_per_s": 3.7, "Vzz_1e21_V_per_m2": -8.43, "asymmetry": 0.25, "Vzz_axis": "at 21° to its shortest bond (to Te)"}, "Sb3": {"isomer_shift_mm_per_s": -5.49, "quadrupole_coupling_mm_per_s": 2.94, "Vzz_1e21_V_per_m2": -6.7, "asymmetry": 0.65, "Vzz_axis": "at 39° to its shortest bond (to Te)"}, "Sb4": {"isomer_shift_mm_per_s": -5.19, "quadrupole_coupling_mm_per_s": -1.7, "Vzz_1e21_V_per_m2": 3.88, "asymmetry": 0.68, "Vzz_axis": "at 77° to its shortest bond (to Te)"}, "Sb5": {"isomer_shift_mm_per_s": -4.72, "quadrupole_coupling_mm_per_s": 4.35, "Vzz_1e21_V_per_m2": -9.93, "asymmetry": 0.23, "Vzz_axis": "at 35° to its shortest bond (to Te)"}, "Sb6": {"isomer_shift_mm_per_s": -5.0, "quadrupole_coupling_mm_per_s": 1.33, "Vzz_1e21_V_per_m2": -3.03, "asymmetry": 0.71, "Vzz_axis": "at 42° to its shortest bond (to Te)"}, "Sb7": {"isomer_shift_mm_per_s": -5.61, "quadrupole_coupling_mm_per_s": -2.27, "Vzz_1e21_V_per_m2": 5.18, "asymmetry": 0.07, "Vzz_axis": "at 71° to its shortest bond (to Te)"}, "Sb8": {"isomer_shift_mm_per_s": -4.74, "quadrupole_coupling_mm_per_s": 3.17, "Vzz_1e21_V_per_m2": -7.24, "asymmetry": 0.3, "Vzz_axis": "at 47° to its shortest bond (to Te)"}, "Sb9": {"isomer_shift_mm_per_s": -4.94, "quadrupole_coupling_mm_per_s": 3.27, "Vzz_1e21_V_per_m2": -7.47, "asymmetry": 0.82, "Vzz_axis": "at 13° to its shortest bond (to Te)"}, "Sb10": {"isomer_shift_mm_per_s": -4.74, "quadrupole_coupling_mm_per_s": 1.24, "Vzz_1e21_V_per_m2": -2.82, "asymmetry": 0.56, "Vzz_axis": "at 56° to its shortest bond (to Te)"}, "Sb11": {"isomer_shift_mm_per_s": -4.87, "quadrupole_coupling_mm_per_s": -3.28, "Vzz_1e21_V_per_m2": 7.48, "asymmetry": 0.56, "Vzz_axis": "at 78° to its shortest bond (to Te)"}, "Sb12": {"isomer_shift_mm_per_s": -4.87, "quadrupole_coupling_mm_per_s": 5.56, "Vzz_1e21_V_per_m2": -12.7, "asymmetry": 0.4, "Vzz_axis": "at 22° to its shortest bond (to Te)"}, "Sb13": {"isomer_shift_mm_per_s": -5.94, "quadrupole_coupling_mm_per_s": 3.12, "Vzz_1e21_V_per_m2": -7.13, "asymmetry": 0.42, "Vzz_axis": "towards a neighbouring Te"}}, "mean_isomer_shift_mm_per_s": -5.1}, "ground_state": {"method": "r²SCAN+rVV10", "program": "dft", "energy_above_hull_meV_per_atom": 66, "magnetic_order": "none"}, "notes_on_the_results": {"notes": ["At Sb1, a coarser mesh of k-points changes the quadrupole coupling by 0.19 mm/s.", "At Sb2, a coarser mesh of k-points changes the quadrupole coupling by 0.27 mm/s.", "At Sb4, a coarser mesh of k-points changes the quadrupole coupling by 0.09 mm/s.", "At Sb6, a coarser mesh of k-points changes the quadrupole coupling by 0.19 mm/s.", "At Sb7, a coarser mesh of k-points changes the quadrupole coupling by 0.13 mm/s.", "At Sb9, a coarser mesh of k-points changes the quadrupole coupling by 0.19 mm/s.", "At Sb10, a coarser mesh of k-points changes the quadrupole coupling by 0.10 mm/s.", "At Sb11, a coarser mesh of k-points changes the quadrupole coupling by 0.27 mm/s.", "By Löwdin's projections, Sb12's valence shell holds 1.87 s and 2.85 p electrons, of which the p orbital along the axis of Vzz holds 1.00 electrons, and the two across it 0.93 each on average; Sb2's valence shell holds 1.87 s and 2.85 p electrons, of which the p orbital along the axis of Vzz holds 0.98 electrons, and the two across it 0.93 each on average; Sb5's valence shell holds 1.87 s and 2.87 p electrons, of which the p orbital along the axis of Vzz holds 1.01 electrons, and the two across it 0.93 each on average. These counts move charge from anions to cations, so they compare only between sites with like neighbours, and to about 0.03 electron. In our tests an imbalance of under 0.2 electron followed the gradient poorly. In a few test crystals an s electron was worth about −19 mm/s of shift, and a p electron +1."]}, "run_times": {"this_property": ["r²SCAN+rVV10 single point with electric field gradients, 2 runs (58 atoms): 3.8 min (36 k-points) and 22 min (54 k-points) on 16 vCPUs.", "r²SCAN+rVV10 single point (58 atoms, 48 k-points): 22 min on 16 vCPUs (Intel Xeon).", "Together these used 13 vCPU-hours."]}}